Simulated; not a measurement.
{"formula": "TiPO4", "space_group": "Cmcm", "property": "magnetic ground state among collinear orders", "method": {"name": "r²SCAN+U (U = 1.4 eV on Ti)", "program": "dft", "known_error": "On oxides and halides with a U in our tests, it told rightly whether a magnet has a net moment or is an antiferromagnet in 158 of 184, missed measured ordered moments by 0.3 μB on average, and gave an order to 10 of 11 that really have none."}, "notes": ["The moments are spins alone, and a site's is that within a sphere whose radius is about 0.4 of its atom's shortest bond.", "A U can give moments to a compound with one d electron that really has none, as it does the metal SrVO₃, and VO₂, whose ions really pair."], "caution": "Some of these results are doubtful; see the notes after them.", "structure": {"cell": {"a": 5.305, "b": 7.934, "c": 6.433}, "sites": [["Ti", "4a", 0, 0, 0], ["P", "4c", 0, 0.3495, 0.25], ["O", "8f", 0, 0.2423, 0.0541], ["O", "8g", 0.2411, 0.4616, 0.25]], "relaxed_in": "r²SCAN+U (U = 1.4 eV on Ti)", "starting_structure": "a measured one from the Crystallography Open Database"}, "values": {"magnetic_order": "antiferromagnetic", "kind_of_order_is_decided_in_this_method": true, "net_moment_μB_per_formula_unit": 0.0, "site_moments_μB": {"Ti": [0.7, -0.7]}, "list_of_orders": [{"order": "the ground state's order (spins opposed in all of the Ti–Ti pairs at 3.27 Å and half at 4.75 Å)", "energy_meV_per_magnetic_atom": -15.2}, {"order": "spins opposed in all of the Ti–Ti pairs at 3.27 Å and none at 4.75 Å", "energy_meV_per_magnetic_atom": -14.7}, {"order": "spins opposed in all of the Ti–Ti pairs at 3.27 Å and all at 4.75 Å", "energy_meV_per_magnetic_atom": -14.4}, {"order": "spins opposed in half of the Ti–Ti pairs at 3.27 Å and half at 4.75 Å", "energy_meV_per_magnetic_atom": -7.9}, {"order": "parallel spins", "energy_meV_per_magnetic_atom": 0}]}, "ground_state": {"method": "r²SCAN+U", "program": "dft", "energy_above_hull_meV_per_atom": 0}, "notes_on_the_results": {"notes": ["By their coarse meshes of k-points, the list's energies can be several meV off.", "Spins are opposed in all of the Ti–Ti pairs at 3.22 Å. The spins form alternating (112) layers, 2.6 Å apart.", "This is the lowest state found from ten collinear starts. The list's distances and energies, per Ti, are from rougher runs with fewer k-points, on the structure relaxed from parallel spins. With the two compared states relaxed and with the full k-points, this state lies 20 meV per Ti below parallel spins. The list leaves out further states, from −7.2 up.", "The electrons with a U may settle in several states, and this is the lowest that a search found in this cell."]}}